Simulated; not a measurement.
{"formula": "Eu4OI6", "space_group": "P6_3mc", "property": "relaxed structure and formation energy", "method": {"name": "r²SCAN+rVV10", "program": "our DFT code"}, "notes": ["A learned potential took the relaxation's first steps, and DFT finished it. No distortion of lower symmetry was looked for, except any that an order of spins or orbitals brings, so the crystal may be unstable against one.", "The values with spin–orbit coupling rest on a further run, with no atom moved and the spins started along c. All the others leave it out. In our tests on six compounds, our DFT code and VASP differed by 0.01 eV per atom on average in the coupling's effect on the formation energy.", "The hull is built from a list of measured and predicted phases of these elements, in the same method. Most of those were relaxed by a learned potential and then loosely by DFT, which in a few left the potential's cell as it was.", "A label such as Eu1 counts that element's sites, in the structure's order.", "Our list of phases has no other structure of this formula, so none was compared.", "r²SCAN can make the volume of a compound of divalent Eu 5% too small.", "With spin–orbit coupling a gap in r²SCAN+rVV10 is usually too narrow, so it needn't be nearer the real one than the gap without.", "r²SCAN+rVV10 can choose the wrong magnetic order, or give one to a crystal that really has none."], "caution": "Some of these results are doubtful; see the notes after them.", "values": {"formation_energy_eV_per_atom": -2.117, "energy_above_hull_meV_per_atom": 0, "cohesive_energy_eV_per_atom": 4.04, "band_gap_eV": 1.24, "gap_is_direct": false, "least_direct_gap_eV": 1.26, "density_g_per_cm3": 6.25, "volume_Å3_per_atom": 33.44, "magnetic_order": "ferromagnetic", "kind_of_order_is_decided_in_this_method": true, "net_moment_μB_per_formula_unit": 28.0, "formation_energy_with_spin_orbit_eV_per_atom": -2.097, "band_gap_with_spin_orbit_eV": 0.99, "dimensions_of_bonding": 3, "is_polar": true, "nearest_neighbours_Å": {"Eu–O": 2.35, "Eu–I": 3.27}, "neighbours": {"Eu1": "1 O at 2.35 Å, 9 I (3 at 3.38, 3 at 3.56 and 3 at 3.93 Å) and 3 Eu at 3.84 Å", "Eu2": "1 O at 2.39 Å and 7 I at 3.27 to 3.52 Å", "O": "4 Eu (1 at 2.35 and 3 at 2.39 Å)", "I1": "4 Eu (1 at 3.27, 2 at 3.39 and 1 at 3.56 Å)", "I2": "6 Eu at 3.36 to 3.93 Å"}, "lowest_mixture_of_other_formulas": [{"formula": "EuI2", "space_group": "Pnma", "share_of_atoms": 0.545, "formation_energy_eV_per_atom": -1.856, "structure_is_from": "the Materials Project"}, {"formula": "Eu2OI2", "space_group": "Ibam", "share_of_atoms": 0.455, "formation_energy_eV_per_atom": -2.382, "structure_is_from": "the Materials Project"}], "energy_above_that_mixture_meV_per_atom": -22}, "measured": ["Measured at an unlisted temperature: a = 10.404 Å and c = 7.996 Å (Liao and Dronskowski, Acta Crystallographica C, 2004; COD 2013741). The relaxed volume is 1.9% smaller. In the measured cell, the relaxed fractional coordinates put every atom within 0.02 Å of its measured place.", "Measured: volume 34.07 Å³/atom (293 K, diffraction)."], "structure": {"cell": {"a": 10.336, "c": 7.951}, "sites": [["Eu", "2b", "1/3", "2/3", 0], ["Eu", "6c", 0.2062, 0.7938, 0.3893], ["O", "2b", "1/3", "2/3", 0.2961], ["I", "6c", 0.1343, 0.8657, 0.0115], ["I", "6c", 0.465, 0.535, 0.6956]], "relaxed_in": "r²SCAN+rVV10", "before_relaxation": {"source": "a measured one from the Crystallography Open Database", "space_group": "P6_3mc", "cell": {"a": 10.404, "c": 7.996}, "sites": [["Eu", "2b", "1/3", "2/3", 0], ["Eu", "6c", 0.2058, 0.7942, 0.3926], ["O", "2b", "1/3", "2/3", 0.299], ["I", "6c", 0.1348, 0.8652, 0.0135], ["I", "6c", 0.465, 0.535, 0.6973]]}}, "notes_on_the_results": {"notes": ["Through its 1 O and 9 I, Eu1 shares faces with 9 Eu, edges with 3 Eu, and corners with 6 Eu. Through its 1 O and 7 I, Eu2 shares faces with 5 Eu, edges with 5 Eu, and corners with 6 Eu.", "The formation energy is relative to distorted bcc Eu (antiferromagnetic in r²SCAN+rVV10), O₂ molecules and solid I₂.", "The relaxed crystal is itself among the listed phases, one from the Materials Project, and the Materials Project or the COD lists a sample in its space group.", "The band gap is indirect, from K to a point near k = (0.5, 0, 0.17). At their nearest, the two edges' k-points lie 0.24 Å⁻¹ apart. Both edges of the gap belong to the majority spin. The least direct gap within one spin lies at a point near k = (0.5, 0, 0.17). r²SCAN puts europium's filled 4f states too high, so the real gap may be much wider than r²SCAN's. Here k is in the reciprocal axes of the conventional cell.", "Its band edges weren't searched for again with spin–orbit coupling, so its gap with that may be too wide."], "on_the_method": {"known_error": "On compounds with a large volume per atom in our tests, it missed measured formation enthalpies by 0.06 eV per atom and volumes by 1.7% on average. Its competing phases and elements may have used any of our builds. Put on one zero, their energies agreed within 0.13 meV per atom in nine of ten, but about one magnetic run in fifty ended in another state."}}, "run_times": {"relaxation_and_ground_state": ["Our DFT code, r²SCAN+rVV10 single point, 38 runs (spin-polarised): from 18 s (22 atoms, 3×3×3 k-mesh, light settings) to 2.1 min (88 atoms, 12 k-points, light settings) on 16 vCPUs (AMD EPYC), summing to 22 min.", "Our DFT code, r²SCAN+rVV10 relaxation (22 atoms, 3×3×3 k-mesh, spin-polarised, 5 steps): 47 s on 16 vCPUs (AMD EPYC).", "Our DFT code, r²SCAN+rVV10 single point with band energies, 3 runs (22 atoms, spin-polarised): from 37 s (12 k-points, bands at 15 k-points) to 1.7 min (96 k-points, bands at 19 k-points) on 16 vCPUs (AMD EPYC), summing to 4.0 min.", "Our DFT code, r²SCAN+rVV10+SOC single point with band energies (22 atoms, 12 k-points, bands at 15 k-points): 89 s on 16 vCPUs (AMD EPYC).", "Together these used 7.5 vCPU-hours."]}}